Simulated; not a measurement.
{"formula": "Dy2O2(SO4)", "space_group": "C2/c", "property": "Bader charges", "method": {"name": "r²SCAN, with Bader's analysis of the density", "program": "our DFT code", "known_error": "In our tests on ten compounds of lanthanides with 4f in the core, our DFT code's charge on the lanthanide was 0.03 to 0.08 e higher than VASP's, and no other element's differed by more."}, "notes": ["Sites are numbered by element in the order of the structure's list, and are given only where an element's atoms differ by 0.05 e or more.", "A Bader charge is not an oxidation state: in a salt it's usually smaller, and in an alloy it also counts how the atoms share the space.", "Our own script averages the atoms' charges, and gives any maximum of the density on a bond between two like atoms of a non-metal or metalloid to those atoms.", "The remaining notes are on the crystal's structure and ground state.", "Dy is calculated as trivalent, with its 4f electrons held in the core, so their moment and levels are left out. Its PAW file is pslibrary's, regenerated with an added f projector that was set by agreement with VASP.", "The gap in r²SCAN is usually too narrow, but the 4f levels that are left out, above all Pr's and Tb's, can really lie inside a wide gap, and make the real one narrower still."], "structure": {"cell": {"a": 13.353, "b": 4.142, "c": 7.99, "beta": 107.94}, "sites": [["Dy", "8f", 0.1713, 0.0094, 0.0846], ["S", "4e", 0, 0.4449, 0.25], ["O", "8f", 0.0004, 0.2321, 0.4002], ["O", "8f", 0.0951, 0.3545, 0.7982], ["O", "8f", 0.2452, 0.481, 0.6229]], "relaxed_in": "r²SCAN", "starting_structure": "a calculated one from the Open Quantum Materials Database"}, "values": {"mean_charges_e": {"Dy": 2.23, "S": 4.1, "O": -1.43}, "charges_of_unlike_sites_e": {"O1": -1.44, "O2": -1.45, "O3": -1.39}, "mean_basin_volumes_Å3": {"Dy": 13.4, "S": 3.2, "O": 12.5}}, "ground_state": {"method": "r²SCAN", "program": "our DFT code", "energy_above_hull_meV_per_atom": 0, "magnetic_order_without_4f_moments": "none"}, "run_times": {"this_property": ["Our DFT code, r²SCAN single point with Bader charges (18 atoms, 200 k-points): 17 s on 16 vCPUs (AMD EPYC)."]}}